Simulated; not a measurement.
{"formula": "Ba2Ce3O8", "space_group": "C2/m", "property": "orbital make-up of the electronic states", "method": {"name": "r²SCAN, with Löwdin's projections of the states", "program": "our DFT code", "known_error": "In our tests on 61 crystals, our DFT code and VASP agreed within 0.05 eV on a centre and 1 point on a share nine times in ten, but another choice of orbitals often changes a share by 10 to 60% of itself, and typically moves a centre by 0.1 eV, or by 0.3 for an early metal's d and 0.7 for a metal's p."}, "notes": ["Our DFT code projects the states on free atoms' orbitals, made orthogonal by Löwdin's method, and our own script averages over energy, so counts and shares are approximate.", "A shell's centre is the mean energy of the middle 80% of its filled states, over all its element's atoms, and its marks are the means around their 10% and 90% points. Its count includes its share of the bonds, so a formally empty shell has one too.", "What a shell has below the lowest energy that is counted, as in the 2s bands of N, O and F, is left out, so its count can be short.", "Energies are from the valence-band top, and states are counted down to −12 eV, or −17 for Ba 5p. A shell may have gaps between its marks, so its centre is a mean and needn't be a level. Weight in a distant band can pull a mark far out, and the centre too.", "The shares of the highest filled and the lowest empty state are means over any states that are degenerate with them. Those within 0.3 eV can differ, since a flatter band nearby can outweigh that state.", "The rest of the states lies in shells that aren't named, such as most elements' outer s, or in no orbital, as between the atoms. Most metals' empty p shells aren't projected on, so their neighbours' counts and shares take in part of that weight.", "The empty d shell of Ba is projected on for the shares, and not for the counts.", "The d shells of Ba and Ce are wide enough to take in part of the neighbours' states, so their weight in the filled states can be too high.", "These states are calculated without spin–orbit coupling, which would split Ba 5p and Ce 4f.", "The remaining notes are on the crystal's structure and ground state.", "The gap in r²SCAN is typically 20 to 30% too narrow, by our tests."], "values": {"filled_shells": {"Ba 5p": {"electrons_per_atom": 5.9, "centre_eV": -10.12, "lower_mark_eV": -10.3, "upper_mark_eV": -9.6}, "Ce 5d": {"electrons_per_atom": 1.4, "centre_eV": -1.8, "lower_mark_eV": -2.5, "upper_mark_eV": -0.7}, "Ce 4f": {"electrons_per_atom": 0.9, "centre_eV": -0.61, "lower_mark_eV": -1.5, "upper_mark_eV": -0.2}, "O 2p": {"electrons_per_atom": 4.8, "centre_eV": -1.06, "lower_mark_eV": -2.2, "upper_mark_eV": -0.2}}, "shares_within_0.3_eV_of_the_valence_band_top_percent": {"O 2p": 82, "Ce 4f": 9, "Ba 5d": 2, "Ce 5d": 1, "the rest": 6}, "shares_within_0.3_eV_of_the_conduction_band_bottom_percent": {"Ce 4f": 98, "O 2p": 1}, "shares_of_the_highest_filled_state_percent": {"O 2p": 85, "Ce 4f": 6, "Ce 5d": 1, "Ba 5d": 1, "the rest": 8}, "shares_of_the_lowest_empty_state_percent": {"Ce 4f": 99}}, "structure": {"cell": {"a": 12.433, "b": 7.191, "c": 6.015, "beta": 111.95}, "sites": [["Ba", "4i", 0.288, 0, 0.8487], ["Ce", "2a", 0, 0, 0], ["Ce", "4h", 0, 0.2588, 0.5], ["O", "4i", 0.093, 0, 0.4097], ["O", "4i", 0.4014, 0, 0.5495], ["O", "8j", 0.1041, 0.211, 0.8895]], "relaxed_in": "r²SCAN", "starting_structure": "a calculated one from the Alexandria database"}, "ground_state": {"method": "r²SCAN", "program": "our DFT code", "energy_above_hull_meV_per_atom": 89, "magnetic_order": "none"}, "notes_on_the_results": {"notes": ["The highest energy at which Ba 5p holds most of the states is −9.90 eV, and the next band begins 7.00 eV above that."]}, "run_times": {"this_property": ["Our DFT code, r²SCAN single point with density of states, 2 runs (13 atoms, 80 k-points, 810-point k-mesh for the density of states): 40 to 62 s each on 16 vCPUs (Intel Xeon).", "Of these, the runs added for the analysis of the shells (methods run: r²SCAN) used 11 vCPU-minutes.", "Of these, the runs added for the analysis of the band edges (methods run: r²SCAN) used 17 vCPU-minutes.", "A calculation may also rest on runs that weren't added for it."]}}